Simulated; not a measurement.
{"formula": "CeAsP4", "space_group": "P2_1/m", "property": "relaxed structure and formation energy", "method": {"name": "r²SCAN", "program": "dft", "known_error": "On compounds other than oxides and halides in our tests, it missed measured formation enthalpies by 0.06 eV per atom and volumes by 1.6% on average. Its competing phases and elements may have used any of our builds. Put on one zero, their energies agreed within 0.13 meV per atom in nine of ten, but about one magnetic run in fifty ended in another state."}, "notes": ["A learned potential took the relaxation's first steps, and DFT finished it. No distortion of lower symmetry was looked for, except any that an order of spins or orbitals brings, so the crystal may be unstable against one.", "The hull is built from a list of measured and predicted phases of these elements, in the same method. Most of those were relaxed by a learned potential and then loosely by DFT, which in a few left the potential's cell as it was.", "A label such as P1 counts that element's sites, in the structure's order.", "The formation energy is relative to fcc Ce, black As (not its usual form) and black P (measured enthalpies usually start from red P or else from white P, which lies higher).", "Our list of phases has no other structure of this formula, so none was compared.", "r²SCAN leaves the 4f electron of trivalent Ce at the Fermi level, which can make an insulator a metal. A partly filled 4f shell has several states in r²SCAN, and a calculation can end in one that is up to 0.1 eV per atom above the lowest.", "In our tests on intermetallic compounds and pnictides of trivalent Ce, HSE06 closed so narrow a gap in about half, and widened it in most others. So the gap in r²SCAN can be too wide as well as too narrow, and the crystal may be a metal.", "r²SCAN can choose the wrong magnetic order, or give one to a crystal that really has none.", "The moment on Ce is the spin alone, without the orbital moment, which opposes the spin and is usually larger."], "caution": "Some of these results are doubtful; see the notes after them.", "structure": {"cell": {"a": 5.084, "b": 9.803, "c": 5.552, "beta": 102.43}, "sites": [["Ce", "2e", -0.0073, 0.25, 0.3522], ["As", "2e", 0.285, 0.25, 0.9084], ["P", "4f", 0.2949, 0.5273, 0.3994], ["P", "4f", 0.3788, 0.5847, 0.0482]], "relaxed_in": "r²SCAN", "before_relaxation": {"source": "a calculated one, made by putting other elements into a structure from the Materials Project or the Crystallography Open Database and relaxing it with the learned potential PET-OMat", "space_group": "P2_1/m", "cell": {"a": 4.912, "b": 9.821, "c": 5.583, "beta": 104.21}, "sites": [["Ce", "2e", 0.0007, 0.25, 0.3596], ["As", "2e", 0.2699, 0.25, 0.9167], ["P", "4f", 0.2855, 0.5315, 0.3938], ["P", "4f", 0.3717, 0.5856, 0.0405]]}}, "values": {"formation_energy_eV_per_atom": -0.632, "energy_above_hull_meV_per_atom": 6, "cohesive_energy_eV_per_atom": 4.03, "band_gap_eV": 0.08, "gap_is_direct": false, "least_direct_gap_eV": 0.14, "density_g_per_cm3": 4.17, "volume_Å3_per_atom": 22.52, "magnetic_order": "ferromagnetic", "kind_of_order_is_decided_in_this_method": false, "net_moment_μB_per_formula_unit": 1.0, "dimensions_of_bonding": 3, "is_polar": false, "nearest_neighbours_Å": {"P–P": 2.16, "As–P": 2.33, "Ce–P": 3.05}, "neighbours": {"Ce": "6 P (2 at 3.05 and 4 at 3.11 Å) and 2 As at 3.13 and 3.14 Å [1 more As at 3.90 Å]", "As": "2 P at 2.33 Å (88° apart) and 2 Ce at 3.13 and 3.14 Å", "P1": "2 P at 2.16 and 2.21 Å (100° apart) and 2 Ce at 3.11 Å", "P2": "2 P at 2.16 and 2.20 Å, 1 As at 2.33 Å and 1 Ce at 3.05 Å"}, "lowest_mixture_of_other_formulas": [{"formula": "CeP5", "space_group": "P2_1/m", "share_of_atoms": 0.8, "formation_energy_eV_per_atom": -0.652, "structure_is_from": "the Materials Project"}, {"formula": "As", "share_of_atoms": 0.133}, {"formula": "CeAs", "space_group": "Fm-3m", "share_of_atoms": 0.067, "formation_energy_eV_per_atom": -1.752, "structure_is_from": "the Materials Project"}], "energy_above_that_mixture_meV_per_atom": 6}, "notes_on_the_results": {"notes": ["Another state ties with parallel spins, which are shown by convention.", "Through its 6 P, Ce shares edges with 2 Ce. That count leaves out As.", "The magnetic order is undecided, since the lowest states are too close to rank with confidence.", "The band gap is indirect, from the zone-boundary point k = (0.5, 0, −0.5) to the zone-boundary point k = (0, 0, 0.5). Both edges of the gap belong to the majority spin. The least direct gap within one spin lies at the zone-boundary point k = (0, 0, 0.5). Here k is in the reciprocal axes of the conventional cell."]}, "run_times": {"relaxation_and_ground_state": ["The learned potential PET-MAD, first guess at the structure, which DFT may not use (12 atoms): 15 s on 4 vCPUs (AMD EPYC).", "r²SCAN single point, 2 runs (12 atoms): 11 s (40 k-points, spin-polarised) and 14 s (126 k-points, light settings) on 4 vCPUs.", "r²SCAN single point, 5 runs (24 atoms, spin-polarised): from 22 s (60 k-points, light settings) to 1.7 min (192 k-points) on 16 vCPUs (Intel Xeon), summing to 3.6 min.", "r²SCAN relaxation, 2 runs (12 atoms, spin-polarised): 3.3 min (168 k-points, 9 steps) and 6.6 min (384 k-points, 6 steps) on 16 vCPUs.", "r²SCAN relaxation (24 atoms, 45 k-points, spin-polarised, 7 steps): 11 min on 32 vCPUs (Intel Xeon).", "r²SCAN single point, 16 runs (spin-polarised): from 25 s (24 atoms, 60 k-points, light settings) to 11 min (24 atoms, 72 k-points) on 16 vCPUs, summing to 44 min.", "r²SCAN relaxation, 2 runs (24 atoms, spin-polarised): 75 s (45 k-points, 7 steps) and 2.6 min (192 k-points, 5 steps) on 16 vCPUs.", "r²SCAN single point with band energies, 4 runs (12 atoms, 384 k-points, spin-polarised): from 2.7 min (bands at 20 k-points) to 13 min (bands at 273 k-points) on 16 vCPUs (Intel Xeon), summing to 28 min.", "Together these used 30 vCPU-hours."]}}